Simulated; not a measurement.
{"formula": "Na2Te", "space_group": "Fm-3m", "property": "an insulator's quasiparticle gap, as photoemission measures it", "method": {"name": "G₀W₀, starting from the crystal as relaxed in r²SCAN+rVV10", "program": "dft", "settings": {"start": "HSE06"}, "as_run": ["G₀W₀ from HSE06, by the DFT code, on the structure that r²SCAN+rVV10 relaxed in the DFT code, with the screening's full dependence on frequency and without spin–orbit coupling or phonons."], "by_quantity": ["band gap, least direct gap: G₀W₀ from HSE06"], "in_general": "One step of many-body perturbation theory corrects a starting functional's band edges for screened exchange and correlation. Excitons, phonons and spin–orbit coupling, which usually lower absorption edges, are left out. Started from r²SCAN it averaged 0.1 eV above 24 simple solids' measured gaps, and started from HSE06 0.3, scattering by 0.2. From r²SCAN, shallow filled d levels left gaps too narrow, by 1.4 eV in CuCl and 0.5 in ZnO, probably partly because our basis is incomplete. The DFT code calculates the quasiparticle levels. Our own scripts extrapolate them in plane waves and k-points, interpolate the corrections onto the crystal's denser bands, and for heavy atoms may estimate spin–orbit coupling from its effect in r²SCAN."}, "notes": ["G₀W₀ from HSE06, by the DFT code, on the structure that r²SCAN+rVV10 relaxed in the DFT code, with the screening's full dependence on frequency and without spin–orbit coupling or phonons."], "values": {"band_gap_by_G₀W₀_from_HSE06_in_eV": 4.11, "least_direct_gap_by_G₀W₀_from_HSE06_in_eV": 4.11, "excess_of_the_least_direct_gap_over_the_band_gap_by_G₀W₀_from_HSE06_in_eV": 0}, "structure": {"cell": {"a": 7.239}, "sites": [["Na", "8c", 0.25, 0.25, 0.25], ["Te", "4a", 0, 0, 0]], "relaxed_in": "r²SCAN+rVV10", "starting_structure": "a measured one from the Crystallography Open Database"}, "notes_on_the_results": {"notes": ["Band gap by G₀W₀: 4.11 eV, direct, at Γ. Other k-points, in another valley or along a flat band, lie so near an edge in energy that whether the gap is direct is too close to tell. Taken at face value, the valence band is 0.03 eV lower at a point near k = (0.21, 0.21, 0.04) than at Γ. Here k is in the reciprocal axes of the conventional cell.", "In HSE06, G₀W₀'s two edge states lie 2.93 eV apart. With bare exact exchange in place of HSE06's exchange and correlation they would lie 8.1 eV apart, so screening takes back 4.0 eV. The quasiparticles' weights Z are 0.79 at the top and 0.83 at the bottom.", "Convergence: 64 k-points, with the screening and the empty bands cut off at 100 eV, give an unconverged 3.92 eV. Extrapolating the mesh, from 27 and 64 points, changes that by +0.03 eV. Extrapolating the basis, by runs with harder PAW files and cutoffs of up to 400 eV on a coarser mesh, from r²SCAN, and by a remainder that is fitted to higher cutoffs in small cells, changes it by +0.15 eV. The numerical error is about ±0.06 eV, mostly from the basis.", "Spin–orbit coupling narrows r²SCAN's gap by 0.23 eV."], "on_the_method": {"caveats": ["The numerical error is about ±0.06 eV, mostly from the basis."], "uncertainty_of_the_calculation": {"band gap": "0.06 eV"}}}, "run_times": {"this_calculation": ["G₀W₀@HSE06 quasiparticle energies with their ground state, 2 runs (3 atoms, 232 bands, 100 eV screening cutoff): 29 s (3×3×3 k-mesh) and 50 s (4×4×4 k-mesh) on 4 vCPUs (AMD EPYC).", "G₀W₀@r²SCAN quasiparticle energies with their ground state, 4 runs (3 atoms, 2×2×2 k-mesh): from 4 s (232 bands, 100 eV screening cutoff) to 4.0 min (1,740 bands, 400 eV screening cutoff) on 4 vCPUs (AMD EPYC), summing to 5.1 min.", "r²SCAN+rVV10 single point with band energies (3 atoms, 5×5×5 k-mesh, bands at 3 k-points): 2 s on 4 vCPUs (AMD EPYC).", "r²SCAN single point, 2 runs (3 atoms): 1 s (5×5×5 k-mesh) and 1 s (432 k-points) on 4 vCPUs (AMD EPYC).", "r²SCAN single point with band energies, 2 runs (3 atoms, 5×5×5 k-mesh): 1 s (bands at 29 k-points) and 1 s (bands at 2 k-points) on 4 vCPUs (AMD EPYC).", "r²SCAN+SOC single point with band energies (3 atoms, 5×5×5 k-mesh, with a search for the band edges over many further k-points): 8 s on 4 vCPUs (AMD EPYC).", "Together these used 27 vCPU-minutes."]}}